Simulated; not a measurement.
{"formula": "Mg2PtSi", "space_group": "P6_3/mmc", "property": "electric field gradients and quadrupole couplings", "method": {"name": "r²SCAN", "program": "dft", "known_error": "In our tests on 74 crystals, 83 quadrupole couplings of various elements lay typically 10% from the measured ones, and within 25% four times in five, though small ones can be far off."}, "notes": ["The gradients are for atoms at rest. Vzz is the tensor's principal value of largest size. A coupling is the size of eQVzz/h, for the isotope's tabulated quadrupole moment Q (Stone, IAEA, INDC(NDS)-0833, 2021).", "Spin–orbit coupling is left out, which can move the gradients at and beside Pt. In our tests it moved some heavy elements' by next to nothing, and Bi's in Bi₂Se₃ by over half."], "caution": "Some of these results are doubtful; see the notes after them.", "structure": {"cell": {"a": 4.276, "c": 8.515}, "sites": [["Mg", "4f", "1/3", "2/3", 0.5851], ["Pt", "2c", "1/3", "2/3", 0.25], ["Si", "2b", 0, 0, 0.25]], "relaxed_in": "r²SCAN", "starting_structure": "a measured one from the Crystallography Open Database"}, "values": {"sites": {"Mg": {"Vzz_1e21_V_per_m2": -0.02}, "Pt": {"Vzz_1e21_V_per_m2": null}, "Si": {"Vzz_1e21_V_per_m2": 6.28, "asymmetry": 0.0}}}, "ground_state": {"method": "r²SCAN", "program": "dft", "energy_above_hull_meV_per_atom": 0, "magnetic_order": "none"}, "notes_on_the_results": {"notes": ["In 10²¹ V/m², Vzz comes out as +17.1 (asymmetry 0.00) at Pt. That isn't given as a value, since it's what is left of large parts that cancel, on which our codes have disagreed.", "At Si, a coarser mesh of k-points may change the gradient by up to a quarter, or by 0.04 × 10²¹ V/m² where it is small.", "At Mg the asymmetry comes out as 0.00, with Vzz along c (along its bonds to Mg and Pt), and 25Mg's coupling and highest NQR line as 0.076 and 0.023 MHz. Only Vzz is given as a value, and it shows only that the gradient is near zero, since in a metal so small a one may be mostly the k-mesh's noise."]}, "run_times": {"this_property": ["r²SCAN single point with electric field gradients (8 atoms, 3,610 k-points): 7 s on 16 vCPUs (AMD EPYC).", "r²SCAN single point with electric field gradients (8 atoms, 1,800 k-points): 10 s on 4 vCPUs (AMD EPYC).", "Together these used 2.5 vCPU-minutes."]}}